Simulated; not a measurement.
{"material": "amorphous Al₈₇Y₈Hf₅ oxide", "family": "amorphous high-κ oxides", "design": {"base": "Al", "second": "Y", "second_percent": 8, "third": "Hf", "third_percent": 5, "fourth": null, "fourth_percent": 0, "nitrogen": 0}, "nominal_atomic_percent": {"Al": 34.46, "Hf": 1.98, "O": 60.4, "Y": 3.17}, "method": "One cell of this glass, which learned potentials quenched from the melt and DFT then relaxed. One cell's values scatter about the glass's. Springs kept the hot anions from pairing. So fast a quench leaves more disorder than a real glass has, and the composition may really crystallise or unmix. VASP then calculated the cells in r²SCAN+rVV10 at one k-point, without spin. A cell counts as relaxed if no force is over 0.15 eV/Å. A learned potential proposes how the ions follow a strain or a field, and directions in which it slides are pinned. That can leave one cell's modulus a fifth too high. The moduli are Voigt's averages, an upper bound. Neighbours are counted within 1.32 times the cation's usual distance to its three nearest anions, and their means are over the cations. The mean bond length averages each kind of bond's median. The formation energy is from the elements' crystals and molecules, whose runs had their own cutoff and k-meshes, with no correction. The electrons' responses are plain r²SCAN's. The spectrum is of independent electrons on a finer mesh, with the empty bands raised by HSE06's shift. Tauc's line is fitted where α is 30,000 to 200,000 per cm, and no gap is given where it ends well below the cells' lowest transitions. The index is at 633 nm, from ε∞ in a finite field, with that spectrum's dispersion.", "check_against_measurements": {"summary": "Against measurements on dense films and bulk glasses of oxides and oxynitrides, this method's mean error, and its root-mean-square error in a change, were: density 1% low and 5% (45 cases); Young's modulus 18% low and 21% (29 cases); index 1% high and 3% (34 cases); dielectric constant κ 3% low and 37% (76 cases); Tauc gap 13% low and 23% (31 cases, and 1 with no value). Over amorphous materials of all sorts, they were 1% high and 2% for 50 bond lengths, and 1% high and 13% for 53 coordination numbers. No formation energy or thermal conductivity was compared.", "properties": {"density": {"bar": "met", "least_change_taken_as_resolved": "12%"}, "Young's modulus": {"bar": "missed, with an error in a change of 21% (23% among films), against a bar of 11% and 64% for predicting no change", "least_change_taken_as_resolved": "26%"}, "refractive index": {"bar": "missed, with an error in a change of 4.1% among films, against a bar of 3.5% and 19% for predicting no change", "least_change_taken_as_resolved": "7%"}, "dielectric constant κ": {"bar": "missed, with an error in a change of 37% (45% among films), against a bar of 15% and 90% for predicting no change", "least_change_taken_as_resolved": "57%"}, "Tauc gap": {"bar": "missed, with an error in a change of 23%, against a bar of 9% and 39% for predicting no change", "least_change_taken_as_resolved": "26%"}, "mean bond length": {"bar": "missed, with an error in a change of 2.7% among films, against a bar of 2% and 22% for predicting no change", "least_change_taken_as_resolved": "4%"}, "mean coordination number": {"bar": "missed, with an error in a change of 13% (15% among films), against a bar of 10% and 69% for predicting no change", "least_change_taken_as_resolved": "17%"}}}, "atoms_in_the_cell": {"Al": 35, "Hf": 2, "O": 61, "Y": 3}, "density_g_per_cm3": 3.8, "youngs_modulus_gpa": 170.971, "mean_coordination": 4.75, "mean_bond_length_angstrom": 1.872, "formation_energy_ev_per_atom": -3.302, "bulk_modulus_gpa": 144.68, "shear_modulus_gpa": 65.604, "failures": [], "structure_from_the_learned_potential": {"cubic_cell_side_angstrom": 10.359, "positions_angstrom": {"Al": [[1.283, 7.635, 0.214], [2.134, 10.123, 10.124], [9.987, 9.307, 8.488], [3.89, 6.426, 1.372], [7.847, 9.266, 3.285], [8.729, 5.981, 6.347], [10.165, 8.786, 5.377], [2.244, 9.651, 3.977], [6.9, 3.498, 8.873], [8.429, 2.893, 1.142], [6.686, 7.582, 0.682], [4.234, 8.872, 8.853], [4.068, 1.916, 8.474], [0.73, 5.336, 1.654], [4.326, 3.721, 3.38], [10.2, 1.44, 3.146], [7.247, 10.185, 10.282], [2.342, 10.01, 7.033], [5.188, 9.42, 2.144], [6.441, 7.721, 5.268], [6.869, 8.173, 7.984], [5.429, 3.632, 6.279], [5.853, 2.224, 0.931], [0.425, 4.414, 7.936], [3.553, 1.219, 2.067], [0.373, 1.697, 7.78], [4.967, 5.751, 8.624], [1.706, 7.192, 7.526], [3.824, 5.803, 5.555], [9.85, 10.301, 0.958], [9.805, 4.093, 3.634], [3.343, 3.938, 0.261], [1.177, 2.483, 0.158], [7.912, 10.219, 6.401], [1.038, 6.679, 4.612]], "Hf": [[8.512, 5.71, 9.972], [8.47, 2.708, 5.873]], "O": [[1.125, 0.618, 4.015], [8.47, 9.031, 7.587], [3.241, 4.361, 4.692], [8.932, 9.832, 9.924], [0.882, 9.258, 0.869], [2.144, 6.607, 1.474], [6.833, 3.369, 1.899], [7.604, 7.471, 9.519], [6.278, 9.184, 6.339], [7.018, 3.505, 7.106], [5.043, 7.766, 1.37], [9.259, 5.364, 7.938], [7.391, 6.132, 1.278], [7.261, 6.856, 6.621], [8.894, 2.417, 3.937], [0.781, 0.345, 9.023], [10.266, 6.359, 0.441], [1.866, 1.37, 6.948], [7.087, 9.137, 1.416], [4.601, 5.288, 2.514], [7.491, 7.532, 3.809], [7.071, 1.269, 5.737], [2.976, 8.43, 7.602], [6.504, 5.152, 9.125], [9.183, 10.278, 2.576], [1.692, 4.013, 0.935], [4.503, 2.202, 6.76], [0.148, 3.316, 6.498], [3.51, 0.229, 8.666], [0.82, 2.995, 3.458], [5.768, 3.754, 4.555], [2.249, 1.173, 0.86], [10.049, 7.013, 5.764], [6.125, 9.754, 3.623], [1.702, 5.537, 8.084], [4.572, 5.021, 7.032], [8.634, 4.751, 4.979], [6.048, 9.571, 9.151], [0.346, 2.985, 9.017], [8.329, 3.643, 9.878], [0.65, 9.332, 6.793], [3.164, 9.971, 5.45], [9.163, 1.176, 7.087], [3.476, 9.804, 2.736], [2.901, 2.868, 9.34], [0.518, 5.566, 3.433], [3.823, 1.948, 3.712], [3.015, 8.568, 10.169], [2.306, 6.65, 5.792], [0.647, 7.883, 8.87], [5.542, 2.497, 9.432], [8.701, 9.577, 4.934], [7.448, 1.433, 0.532], [4.026, 5.491, 10.153], [5.064, 0.629, 1.272], [5.105, 6.717, 4.815], [1.036, 8.366, 4.108], [9.378, 4.29, 1.899], [4.2, 2.97, 1.516], [10.086, 1.781, 1.187], [5.198, 7.439, 8.408]], "Y": [[5.111, 0.556, 5.148], [2.07, 2.497, 5.116], [6.771, 5.375, 3.222]]}}, "structure_relaxed_by_dft": {"cubic_cell_side_angstrom": 10.359, "positions_angstrom": {"Al": [[1.285, 7.628, 0.222], [2.132, 10.117, 10.132], [9.986, 9.304, 8.484], [3.895, 6.432, 1.371], [7.849, 9.268, 3.287], [8.723, 5.986, 6.344], [10.172, 8.798, 5.378], [2.249, 9.657, 3.974], [6.908, 3.494, 8.868], [8.434, 2.889, 1.142], [6.693, 7.587, 0.673], [4.236, 8.871, 8.853], [4.057, 1.915, 8.465], [0.731, 5.328, 1.657], [4.329, 3.726, 3.381], [10.201, 1.44, 3.149], [7.25, 10.188, 10.271], [2.346, 10.009, 7.035], [5.198, 9.424, 2.135], [6.424, 7.718, 5.267], [6.871, 8.168, 7.978], [5.434, 3.639, 6.277], [5.852, 2.226, 0.921], [0.421, 4.411, 7.939], [3.558, 1.221, 2.063], [0.37, 1.697, 7.782], [4.967, 5.75, 8.63], [1.723, 7.18, 7.547], [3.809, 5.805, 5.567], [9.853, 10.301, 0.953], [9.806, 4.092, 3.64], [3.341, 3.938, 0.264], [1.187, 2.477, 0.147], [7.912, 10.22, 6.401], [1.028, 6.681, 4.616]], "Hf": [[8.51, 5.705, 9.974], [8.466, 2.711, 5.872]], "O": [[1.117, 0.612, 4.022], [8.47, 9.028, 7.581], [3.244, 4.361, 4.697], [8.935, 9.827, 9.922], [0.878, 9.249, 0.873], [2.145, 6.604, 1.48], [6.832, 3.37, 1.892], [7.609, 7.466, 9.509], [6.28, 9.183, 6.336], [7.023, 3.519, 7.103], [5.048, 7.77, 1.367], [9.259, 5.369, 7.933], [7.403, 6.144, 1.278], [7.246, 6.851, 6.617], [8.889, 2.413, 3.931], [0.779, 0.346, 9.035], [10.271, 6.351, 0.44], [1.873, 1.373, 6.965], [7.079, 9.146, 1.404], [4.599, 5.287, 2.508], [7.477, 7.538, 3.809], [7.072, 1.274, 5.745], [2.985, 8.424, 7.594], [6.502, 5.146, 9.134], [9.178, 10.275, 2.569], [1.691, 4.006, 0.939], [4.502, 2.211, 6.757], [0.139, 3.308, 6.503], [3.509, 0.225, 8.669], [0.82, 2.993, 3.472], [5.773, 3.752, 4.553], [2.246, 1.166, 0.87], [10.028, 7.026, 5.75], [6.131, 9.771, 3.614], [1.71, 5.523, 8.103], [4.576, 5.025, 7.035], [8.637, 4.75, 4.983], [6.049, 9.576, 9.14], [0.347, 2.986, 9.018], [8.336, 3.642, 9.876], [0.649, 9.344, 6.799], [3.166, 9.986, 5.45], [9.161, 1.175, 7.091], [3.487, 9.808, 2.737], [2.896, 2.856, 9.352], [0.515, 5.568, 3.433], [3.827, 1.952, 3.704], [3.015, 8.564, 10.171], [2.279, 6.632, 5.816], [0.656, 7.883, 8.871], [5.54, 2.497, 9.421], [8.703, 9.583, 4.931], [7.453, 1.437, 0.52], [4.024, 5.492, 10.156], [5.067, 0.633, 1.266], [5.067, 6.743, 4.83], [1.053, 8.367, 4.12], [9.377, 4.289, 1.903], [4.203, 2.969, 1.512], [10.088, 1.779, 1.19], [5.203, 7.437, 8.423]], "Y": [[5.117, 0.571, 5.141], [2.079, 2.49, 5.123], [6.788, 5.361, 3.202]]}}, "run_times": ["melt and quench on the learned potential PET-MAD-S 1.6 (with VASP's single points, to correct its pressure), 6 runs (101 atoms): 5,265 to 5,529 s each on 4 vCPUs (AMD EPYC).", "r²SCAN+rVV10 relaxation in VASP, 6 runs (101 atoms): 196 to 526 s each on 16 vCPUs (AMD EPYC, Intel Xeon).", "r²SCAN response to a field in VASP, 4 runs (101 atoms): 630 to 1,263 s each on 16 vCPUs (AMD EPYC, Intel Xeon).", "r²SCAN+rVV10 force constants in VASP, 4 runs (101 atoms): 474 to 928 s each on 16 vCPUs (AMD EPYC, Intel Xeon).", "r²SCAN+rVV10 elastic constants in VASP, 6 runs (101 atoms): 639 to 955 s each on 16 vCPUs (AMD EPYC).", "HSE06 levels in VASP, 4 runs (101 atoms): 120 to 206 s each on 16 vCPUs (AMD EPYC, Intel Xeon).", "r²SCAN optical spectrum in VASP, 4 runs (101 atoms): 358 to 676 s each on 16 vCPUs (AMD EPYC, Intel Xeon)."]}